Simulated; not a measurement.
{"material": "amorphous SiO₂/largely crystalline HfO₂ with an oxide layer of 75% B and 25% Ce", "family": "dipole layers between amorphous silica and largely crystalline hafnia", "design": {"dopant": "B", "codopant": "Ce", "share": 25}, "added_cations_1e14_per_cm2": {"B": 5.44, "Ce": 1.81}, "method": "Learned potentials made this structure. NEP89 quenched the two films, and PET-MAD relaxed them, and then, with every mass set to 25 u, melted the middle of the stack at 5000 K, held it at 3200 K for 4.5 ps, cooled it to 1400 K in 9 ps and then to 100 K, and relaxed it. r²SCAN at 500 eV (PAW, Γ point, dipole correction) then relaxed it for up to 12 steps, towards 0.12 eV/Å. Atoms tagged 0 stayed where the potentials put them, and those tagged 2 moved as one body. The undoped stacks' and crystalline oxides' values were calculated beforehand in the DFT code, with the same PAW files. A threshold shift is the vacuum step of a blank, which is the same stack with a layer of HfO₂, less this stack's.", "check_against_measurements": "This method missed its check: for six elements, differences between mean shifts were 0.32 V off, where 0.25 was allowed and predicting no change gives 0.44. That supports a large change's direction, and not its size. The other quantities are unchecked. No measured shift was compared for B. No measured shift was compared for Ce.", "limits": "There is no silicon channel, gate metal or fixed charge, and the layer was put at the interface by hand. The potentials have no explicit long-range electrostatics. PET-MAD's energies favour large dipoles more than r²SCAN's do, so it probably exaggerates differences between layers. The slab's free faces can set its gap. The melt's height is fixed by an assumed volume for each oxide, which the added thickness mostly repeats.", "note": "This is one small glass. Its step scatters from glass to glass by 0.6 to 1.2 V, depending on the layer, so only the mean of many is a prediction. A state's shares are as the DFT code divides it among the atoms, and another division would give other shares.", "zero_of_the_shifts": "The blank only adds HfO₂ to HfO₂, which should shift nothing, yet its vacuum step lies 0.26 ± 0.05 V from that of the stack with no layer, for an unknown cause. So the zero of these shifts is unsure by about that much, and those from the blank were mostly more negative than the measured ones.", "threshold_shift_of_all_cells_V": {"mean": -0.508, "standard_error": 0.073, "cells": 122, "mean_from_the_stack_with_no_layer": -0.241}, "r2SCAN": {"vacuum_step_hafnia_less_silica_eV": -0.712, "slab_gap_eV": 1.392, "highest_filled_state_shares": {"O": 0.96, "Si": 0.0, "Hf": 0.04, "B": 0.0, "Ce": 0.0}, "lowest_empty_state_shares": {"O": 0.03, "Si": 0.0, "Hf": 0.0, "B": 0.0, "Ce": 0.96}, "threshold_shift_V": -0.703, "largest_force_left_eV_per_angstrom": 0.066, "dopants": {"B": {"effective_coordination_number": 2.95, "oxygen_bond_angstrom": 1.371, "share_of_its_oxygens_on_Si": 0.12, "share_of_its_oxygens_on_Hf": 0.88}, "Ce": {"effective_coordination_number": 4.21, "oxygen_bond_angstrom": 2.207, "share_of_its_oxygens_on_Si": 0.1, "share_of_its_oxygens_on_Hf": 1.0}}, "Si_O_Si_bridges": 46, "oxygens_on_one_Si": 4, "O_O_bonds": 0}, "structure_from_the_learned_potentials": {"cell_angstrom": [10.5, 10.5, 29.0], "elements": "O O O O O Si Si O Si Si Si O Si Si O O O Si O Si Si O O Si Si Si O O O O O Si O O O O O O O O Si O O O Si O O O O O O O O Si O O O Si Si O Si Si Si O Si O Si O O O O O Hf O O O Hf O Hf O O O O O O O Hf O O O Hf Hf O O O O Hf O O O O O O Hf Hf O Hf O Hf O O Hf O O Hf Hf O O Hf O Hf O Hf O Hf O Hf O O Hf O Hf O O Hf O O O O O O O Hf Hf O O O B B O O O B O B Ce O B O Ce O B O O O", "tags": "101011000000111100101101001100010011001110100001010111001011010010110110211222221212112212212221212111111112222111222112211211122212121221211211111111111111111111111", "positions_angstrom": [[9.616, 7.504, 10.312], [6.463, 9.793, 5.377], [5.158, 6.636, 15.325], [7.145, 3.904, 5.758], [3.601, 4.365, 12.686], [9.393, 0.794, 9.173], [5.062, 9.721, 6.215], [4.737, 3.018, 6.301], [2.286, 0.317, 6.294], [1.471, 7.931, 7.563], [6.609, 5.971, 8.65], [3.157, 4.156, 8.031], [2.466, 5.4, 12.172], [8.663, 6.253, 10.693], [1.324, 8.135, 9.144], [1.138, 5.072, 13.011], [5.326, 6.929, 8.275], [5.747, 4.28, 6.492], [8.647, 0.346, 12.952], [3.699, 2.698, 7.491], [0.304, 8.63, 10.289], [5.844, 10.435, 12.663], [3.79, 0.089, 5.658], [5.122, 4.04, 12.253], [8.681, 3.822, 6.326], [6.807, 9.943, 8.644], [10.102, 10.056, 9.95], [2.946, 6.887, 12.571], [4.597, 8.189, 6.105], [6.177, 4.528, 8.043], [0.676, 4.201, 8.67], [4.088, 2.445, 10.183], [8.748, 3.639, 7.945], [8.982, 10.395, 5.438], [8.431, 6.428, 12.269], [7.087, 6.184, 10.169], [1.889, 9.407, 7.006], [8.011, 6.479, 7.929], [9.761, 2.221, 9.87], [7.752, 0.679, 9.147], [2.139, 4.218, 9.346], [4.516, 2.015, 8.709], [3.649, 1.193, 13.765], [9.978, 0.842, 7.654], [9.97, 1.032, 6.038], [5.452, 10.163, 7.754], [8.366, 7.775, 5.615], [6.066, 5.258, 12.647], [2.732, 6.909, 7.311], [1.276, 8.732, 11.597], [0.962, 0.732, 5.43], [4.047, 8.916, 11.475], [4.248, 1.203, 11.175], [2.708, 8.484, 12.344], [9.45, 2.54, 5.679], [2.49, 1.681, 7.168], [6.307, 7.917, 12.576], [7.912, 9.303, 5.956], [5.654, 9.086, 11.608], [6.336, 9.269, 10.123], [9.066, 6.73, 6.67], [7.013, 6.497, 13.013], [4.341, 6.862, 6.966], [4.889, 5.607, 6.061], [4.798, 1.256, 12.692], [9.337, 5.275, 5.988], [9.727, 3.706, 9.224], [0.742, 0.342, 17.13], [0.046, 7.358, 7.0], [2.254, 5.347, 10.53], [9.282, 4.813, 10.311], [7.828, 9.237, 7.59], [9.424, 9.29, 22.083], [9.253, 5.705, 20.01], [0.505, 0.58, 13.665], [0.036, 0.54, 21.804], [6.755, 7.54, 23.174], [5.604, 2.29, 23.613], [4.164, 2.288, 22.094], [2.796, 9.282, 23.556], [9.631, 9.482, 20.041], [0.352, 5.791, 23.619], [2.831, 4.83, 18.279], [5.604, 5.794, 23.613], [1.649, 1.975, 19.075], [6.894, 2.323, 18.942], [6.756, 4.041, 23.179], [2.794, 5.785, 23.567], [0.549, 7.156, 19.064], [0.037, 4.039, 21.807], [9.421, 2.291, 22.086], [8.895, 7.621, 19.456], [2.759, 0.539, 21.608], [5.284, 4.038, 21.798], [2.795, 2.281, 23.572], [1.226, 5.798, 15.353], [9.422, 5.791, 22.082], [9.349, 2.009, 19.947], [0.352, 2.288, 23.623], [1.802, 2.408, 15.716], [4.064, 2.595, 17.307], [10.492, 3.936, 17.876], [4.128, 8.944, 19.934], [2.095, 0.719, 14.836], [6.653, 6.078, 16.652], [7.913, 9.062, 15.416], [9.512, 9.697, 16.378], [5.286, 7.537, 21.788], [4.167, 5.786, 22.093], [2.762, 7.526, 21.608], [8.043, 2.294, 23.551], [5.595, 7.718, 19.285], [4.989, 5.901, 17.875], [7.544, 6.202, 14.58], [1.504, 7.536, 23.193], [1.502, 4.035, 23.199], [8.012, 4.04, 21.594], [0.526, 8.489, 15.799], [7.213, 0.119, 14.436], [8.012, 0.544, 21.594], [6.753, 0.541, 23.177], [7.07, 9.02, 19.628], [0.218, 0.661, 19.213], [8.043, 9.291, 23.544], [0.47, 6.917, 16.949], [6.918, 4.169, 16.931], [2.108, 3.113, 17.554], [2.759, 4.028, 21.615], [0.353, 9.288, 23.62], [4.169, 9.287, 22.085], [2.834, 10.046, 16.51], [1.504, 0.536, 23.195], [5.378, 9.775, 15.537], [0.04, 7.541, 21.799], [5.947, 2.331, 17.093], [5.604, 9.29, 23.607], [8.044, 5.794, 23.546], [8.957, 0.401, 18.005], [8.014, 7.538, 21.592], [1.823, 9.689, 18.778], [3.934, 6.256, 19.835], [5.282, 0.54, 21.792], [7.593, 0.504, 19.42], [2.369, 7.826, 19.467], [9.708, 5.184, 14.219], [2.535, 7.405, 17.47], [5.419, 8.456, 17.422], [0.591, 5.343, 14.247], [8.828, 5.761, 15.04], [6.167, 0.236, 17.66], [5.632, 2.639, 12.897], [8.962, 5.972, 16.368], [9.654, 0.625, 13.817], [5.012, 3.716, 10.653], [1.876, 10.125, 17.461], [3.715, 7.993, 15.609], [6.546, 1.705, 15.336], [3.902, 5.539, 18.594], [2.758, 9.134, 13.827], [8.743, 3.989, 18.8], [2.509, 2.848, 10.155], [5.699, 9.713, 16.863], [7.279, 6.618, 18.571], [9.16, 0.822, 15.128], [9.307, 8.116, 17.608]]}, "structure_after_r2SCAN": {"cell_angstrom": [10.5, 10.5, 29.0], "elements": "O O O O O Si Si O Si Si Si O Si Si O O O Si O Si Si O O Si Si Si O O O O O Si O O O O O O O O Si O O O Si O O O O O O O O Si O O O Si Si O Si Si Si O Si O Si O O O O O Hf O O O Hf O Hf O O O O O O O Hf O O O Hf Hf O O O O Hf O O O O O O Hf Hf O Hf O Hf O O Hf O O Hf Hf O O Hf O Hf O Hf O Hf O Hf O O Hf O Hf O O Hf O O O O O O O Hf Hf O O O B B O O O B O B Ce O B O Ce O B O O O", "tags": "101011000000111100101101001100010011001110100001010111001011010010110110211222221212112212212221212111111112222111222112211211122212121221211211111111111111111111111", "positions_angstrom": [[9.572, 7.499, 10.287], [6.463, 9.793, 5.377], [5.035, 6.259, 15.097], [7.145, 3.904, 5.758], [3.566, 4.308, 12.692], [9.387, 0.797, 9.173], [5.062, 9.721, 6.215], [4.737, 3.018, 6.301], [2.286, 0.317, 6.294], [1.471, 7.931, 7.563], [6.609, 5.971, 8.65], [3.157, 4.156, 8.031], [2.412, 5.286, 12.132], [8.643, 6.245, 10.696], [1.303, 8.128, 9.137], [1.027, 4.838, 12.806], [5.326, 6.929, 8.275], [5.747, 4.28, 6.492], [8.55, 0.034, 12.808], [3.699, 2.698, 7.491], [0.261, 8.613, 10.264], [5.72, 10.328, 12.58], [3.79, 0.089, 5.658], [5.075, 3.961, 12.234], [8.681, 3.822, 6.326], [6.807, 9.943, 8.644], [10.094, 10.051, 9.93], [2.807, 6.774, 12.632], [4.597, 8.189, 6.105], [6.177, 4.528, 8.043], [0.676, 4.201, 8.67], [4.035, 2.386, 10.181], [8.748, 3.639, 7.945], [8.982, 10.395, 5.438], [8.4, 6.43, 12.269], [7.074, 6.18, 10.166], [1.889, 9.407, 7.006], [8.011, 6.479, 7.929], [9.757, 2.221, 9.869], [7.746, 0.677, 9.151], [2.14, 4.196, 9.328], [4.516, 2.015, 8.709], [3.544, 1.069, 13.741], [9.978, 0.842, 7.654], [9.97, 1.032, 6.038], [5.452, 10.163, 7.754], [8.366, 7.775, 5.615], [6.046, 5.181, 12.521], [2.732, 6.909, 7.311], [1.224, 8.655, 11.572], [0.962, 0.732, 5.43], [3.989, 8.724, 11.387], [4.158, 1.143, 11.17], [2.649, 8.361, 12.283], [9.45, 2.54, 5.679], [2.49, 1.681, 7.168], [6.255, 7.849, 12.557], [7.912, 9.303, 5.956], [5.584, 8.986, 11.545], [6.312, 9.223, 10.093], [9.066, 6.73, 6.67], [6.961, 6.409, 12.983], [4.341, 6.862, 6.966], [4.889, 5.607, 6.061], [4.71, 1.174, 12.698], [9.337, 5.275, 5.988], [9.726, 3.706, 9.225], [0.634, -0.037, 16.96], [0.046, 7.358, 7.0], [2.307, 5.331, 10.488], [9.27, 4.812, 10.308], [7.828, 9.237, 7.59], [9.208, 8.8, 21.884], [9.049, 5.236, 19.803], [0.39, 0.305, 13.588], [-0.179, 0.05, 21.604], [6.54, 7.049, 22.975], [5.388, 1.8, 23.414], [3.949, 1.798, 21.894], [2.58, 8.791, 23.356], [9.412, 9.011, 19.842], [0.136, 5.3, 23.42], [2.578, 4.446, 18.051], [5.389, 5.303, 23.414], [1.48, 1.499, 19.016], [6.732, 1.855, 18.772], [6.541, 3.55, 22.98], [2.579, 5.294, 23.368], [0.365, 6.67, 18.854], [-0.178, 3.548, 21.607], [9.206, 1.8, 21.886], [8.719, 7.147, 19.233], [2.543, 0.048, 21.409], [5.069, 3.548, 21.598], [2.58, 1.79, 23.373], [1.103, 5.438, 15.161], [9.207, 5.3, 21.883], [9.14, 1.515, 19.77], [0.137, 1.797, 23.424], [1.654, 2.095, 15.619], [3.878, 2.134, 17.299], [10.311, 3.36, 17.751], [3.927, 8.466, 19.732], [1.99, 0.413, 14.751], [6.468, 5.608, 16.491], [7.811, 8.674, 15.223], [9.402, 9.299, 16.195], [5.07, 7.046, 21.588], [3.952, 5.296, 21.893], [2.546, 7.036, 21.408], [7.828, 1.804, 23.352], [5.407, 7.27, 19.107], [4.767, 5.433, 17.615], [7.469, 5.932, 14.512], [1.289, 7.045, 22.993], [1.287, 3.545, 23.0], [7.796, 3.55, 21.395], [0.431, 8.104, 15.621], [7.101, -0.248, 14.294], [7.796, 0.054, 21.395], [6.537, 0.05, 22.977], [6.882, 8.547, 19.436], [0.054, 0.194, 19.077], [7.828, 8.8, 23.344], [0.337, 6.517, 16.753], [6.738, 3.706, 16.766], [1.902, 2.662, 17.489], [2.544, 3.538, 21.416], [0.138, 8.798, 23.421], [3.953, 8.796, 21.886], [2.735, 9.661, 16.398], [1.289, 0.046, 22.995], [5.258, 9.315, 15.352], [-0.176, 7.05, 21.599], [5.738, 1.88, 16.96], [5.389, 8.8, 23.407], [7.828, 5.304, 23.347], [8.817, -0.05, 17.823], [7.798, 7.048, 21.392], [1.619, 9.206, 18.597], [3.761, 5.777, 19.617], [5.067, 0.05, 21.592], [7.434, 0.018, 19.229], [2.174, 7.345, 19.287], [9.577, 4.855, 14.022], [2.4, 6.993, 17.293], [5.241, 8.012, 17.246], [0.455, 5.026, 14.047], [8.729, 5.381, 14.918], [6.02, -0.222, 17.476], [5.549, 2.558, 12.892], [8.883, 5.456, 16.255], [9.534, 0.316, 13.701], [4.959, 3.649, 10.643], [1.744, 9.713, 17.312], [3.571, 7.593, 15.432], [6.305, 1.289, 15.169], [3.689, 5.102, 18.361], [2.725, 9.016, 13.749], [8.544, 3.481, 18.66], [2.463, 2.808, 10.118], [5.546, 9.258, 16.684], [7.085, 6.158, 18.37], [9.004, 0.474, 15.014], [9.155, 7.691, 17.395]]}, "run_times": ["melt and quench of 2 cells with the learned potential PET-MAD, 64 runs (165 atoms): 2,127 to 4,550 s each on 4 vCPUs (AMD EPYC, Intel Xeon).", "r²SCAN relaxation, 126 runs (165 atoms): 375 to 9,217 s each on 16 vCPUs (AMD EPYC, Intel Xeon).", "HSE06 single point, 3 runs (165 atoms): 893 to 955 s each on 16 vCPUs (Intel Xeon).", "r²SCAN relaxation, with no result as it passed its time limit: 21,604 s on 16 vCPUs (Intel Xeon)."]}